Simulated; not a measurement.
{"formula": "RbBa2BiO", "space_group": "P4/mmm", "property": "effective masses", "method": {"name": "r²SCAN+rVV10 without spin–orbit coupling or phonons, as the bare bands' conductivity masses, averaged over each edge's carriers at 300 K", "program": "The DFT code and BoltzTraP2 26.3.1", "known_error": "In our tests on two lead chalcogenides, of whose gaps spin–orbit coupling takes much, masses without it were about four times the measured ones or more."}, "notes": ["A carrier's mass is the harmonic mean over directions.", "The distance to the next band is the least at one k-point, among the states within 0.1 eV of the edge.", "The remaining notes are on the crystal's structure and ground state.", "Without spin–orbit coupling, the gap in r²SCAN+rVV10 of a compound of Pb, Bi or Po can be far wider than the real one, as it is in PbTe and Bi₂Te₃.", "With spin–orbit coupling a gap in r²SCAN+rVV10 is usually too narrow, so it needn't be nearer the real one than the gap without."], "caution": "Some of these results are doubtful; see the notes after them.", "structure": {"cell": {"a": 5.43, "c": 5.446}, "sites": [["Rb", "1a", 0, 0, 0], ["Ba", "2e", 0, 0.5, 0.5], ["Bi", "1c", 0.5, 0.5, 0], ["O", "1b", 0, 0, 0.5]], "relaxed_in": "r²SCAN+rVV10", "starting_structure": "a calculated one from the Alexandria database"}, "values": {"electron_mass_mₑ": 0.17, "electron_masses_by_direction_mₑ": {"in the ab plane": 0.57, "along c": 0.069}, "electron_density_of_states_mass_mₑ": 0.26, "effective_density_of_conduction_states_at_300_K_per_cm3": 3.3e+18, "conduction_bottom_at": "Γ", "distance_to_the_next_conduction_band_eV": 0.68, "hole_mass_mₑ": 0.31, "hole_masses_by_direction_mₑ": {"in the ab plane": 0.28, "along c": 0.38}, "hole_density_of_states_mass_mₑ": 0.52, "effective_density_of_valence_states_at_300_K_per_cm3": 9.5e+18, "valence_top_at": "Γ", "distance_to_the_next_valence_band_eV": 0.0}, "ground_state": {"method": "r²SCAN+rVV10", "program": "dft", "energy_above_hull_meV_per_atom": 40, "magnetic_order": "none"}, "notes_on_the_results": {"notes": ["Spin–orbit coupling, which is left out, takes much of HSE06's gap, so the real masses may be far from these, and even several times lighter.", "Two bands meet at the valence top, to within 5 meV.", "With spin–orbit coupling HSE06 leaves little or no gap, so the real crystal may be a semimetal without these band edges."]}, "run_times": {"this_property": ["r²SCAN+rVV10 single point with band energies, 4 runs (5 atoms, 128 k-points): from 8 s (bands at 45 k-points) to 19 s (bands at 94 k-points) on 4 vCPUs (Intel Xeon), summing to 47 s.", "r²SCAN+rVV10 single point with band energies, 2 runs (5 atoms, 128 k-points, bands at 320 k-points): 13 s each on 16 vCPUs (Intel Xeon).", "BoltzTraP2, band interpolation and Boltzmann transport (5 atoms, 4 bands, 373 irreducible k-points): 11 s on 4 vCPUs (AMD EPYC).", "Together these used 11 vCPU-minutes."]}}